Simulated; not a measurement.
{"formula": "La2YScSb4", "space_group": "P2/m", "property": "electric field gradients and quadrupole couplings", "method": {"name": "r²SCAN+rVV10", "program": "dft", "known_error": "In our tests on 74 crystals, 83 quadrupole couplings of various elements lay typically 10% from the measured ones, and within 25% four times in five, though small ones can be far off."}, "notes": ["The gradients are for atoms at rest. Vzz is the tensor's principal value of largest size. A coupling is the size of eQVzz/h, for the isotope's tabulated quadrupole moment Q (Stone, IAEA, INDC(NDS)-0833, 2021). A site's number counts its element's sites in the structure's order.", "Spin–orbit coupling is left out, which can move the gradients at and beside Sb. In our tests it moved some heavy elements' by next to nothing, and Bi's in Bi₂Se₃ by over half."], "caution": "Some of these results are doubtful; see the notes after them.", "values": {"sites": {"La1": {"Vzz_1e21_V_per_m2": 1.06, "asymmetry": 0.06, "isotope": "139La", "quadrupole_coupling_size_MHz": 5.29, "highest_NQR_line_MHz": 1.13}, "La2": {"Vzz_1e21_V_per_m2": 1.08, "asymmetry": 0.04, "isotope": "139La", "quadrupole_coupling_size_MHz": 5.39, "highest_NQR_line_MHz": 1.15}, "Y": {"Vzz_1e21_V_per_m2": -0.36, "asymmetry": 0.35}, "Sc": {"Vzz_1e21_V_per_m2": -0.12, "asymmetry": 0.63, "isotope": "45Sc", "quadrupole_coupling_size_MHz": 0.643, "highest_NQR_line_MHz": 0.132}, "Sb1": {"Vzz_1e21_V_per_m2": 3.47, "asymmetry": 0.01, "Vzz_axis": "along its bonds to La and Sc", "isotope": "121Sb", "quadrupole_coupling_size_MHz": 45.5, "highest_NQR_line_MHz": 13.7}, "Sb2": {"Vzz_1e21_V_per_m2": -3.41, "asymmetry": 0.21, "Vzz_axis": "along its bonds to La and Y", "isotope": "121Sb", "quadrupole_coupling_size_MHz": 44.7, "highest_NQR_line_MHz": 13.3}}}, "structure": {"cell": {"a": 7.671, "b": 4.45, "c": 7.705, "beta": 109.59}, "sites": [["La", "1a", 0, 0, 0], ["La", "1f", 0, 0.5, 0.5], ["Y", "1e", 0.5, 0.5, 0], ["Sc", "1g", 0.5, 0, 0.5], ["Sb", "2m", 0.2684, 0, 0.7497], ["Sb", "2n", 0.2731, 0.5, 0.2641]], "relaxed_in": "r²SCAN+rVV10", "starting_structure": "a calculated one from the Alexandria database"}, "ground_state": {"method": "r²SCAN+rVV10", "program": "dft", "energy_above_hull_meV_per_atom": 27, "magnetic_order": "none"}, "notes_on_the_results": {"notes": ["By Löwdin's projections, Sb1's p orbital along the axis of Vzz holds 1.32 electrons, and the two across it 1.32 each on average; Sb2's p orbital along the axis of Vzz holds 1.33 electrons, and the two across it 1.32 each on average. These counts move charge from anions to cations, so they compare only between sites with like neighbours, and to about 0.03 electron. In our tests an imbalance of under 0.2 electron followed the gradient poorly.", "At La1, La2, Y and Sc, a coarser mesh of k-points may change the gradient by up to a quarter, or by 0.04 × 10²¹ V/m² where it is small."]}, "run_times": {"this_property": ["r²SCAN+rVV10 single point with electric field gradients, 2 runs (8 atoms): 27 s (686 k-points) and 37 s (1,584 k-points) on 16 vCPUs (AMD EPYC).", "r²SCAN+rVV10 single point (8 atoms, 378 k-points): 16 s on 16 vCPUs (AMD EPYC).", "Together these used 21 vCPU-minutes."]}}